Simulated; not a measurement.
{"formula": "Ba8NiPdAu2", "space_group": "P2/m", "property": "plasma frequency and Fermi velocity", "method": {"name": "r²SCAN", "program": "The DFT code and BoltzTraP2 26.3.1", "known_error": "In our tests on 28 metals, its plasma frequencies missed the measured ones by 13% in the median and were mostly too high, most of all in the magnets Fe and FeSn, at 1.7 and 2.6 times the measured."}, "notes": ["BoltzTraP2 interpolated the bands from 114 irreducible k-points. The sums over the Fermi surface are at 300 K, without spin–orbit coupling. The plasma frequency is Drude's, unscreened. All electrons are taken to have one mean free path λ, which isn't calculated. Correlations that make electrons heavier are left out."], "structure": {"cell": {"a": 7.611, "b": 9.502, "c": 7.669, "beta": 90.23}, "sites": [["Ba", "2m", 0.2818, 0, 0.2973], ["Ba", "2n", 0.2866, 0.5, 0.3021], ["Ba", "4o", 0.2007, 0.245, 0.8137], ["Ni", "1a", 0, 0, 0], ["Pd", "1b", 0, 0.5, 0], ["Au", "2l", 0.5, 0.2481, 0.5]], "relaxed_in": "r²SCAN", "starting_structure": "a calculated one from the Alexandria database"}, "values": {"plasma_frequency_eV": 2.01, "rms_fermi_velocity_1e5_m_per_s": 3.63, "resistivity_times_mean_free_path_1e-16_ohm_m2": 45.5, "lowest_plasma_frequency_eV": 1.96, "highest_plasma_frequency_eV": 2.08, "resistivity_times_mean_free_path_along_best_axis_1e-16_ohm_m2": 42.9, "resistivity_times_mean_free_path_along_worst_axis_1e-16_ohm_m2": 47.9}, "ground_state": {"method": "r²SCAN", "program": "dft", "energy_above_hull_meV_per_atom": 27, "magnetic_order": "none"}, "notes_on_the_results": {"notes": ["The plasma frequency is 2.08 eV at 11° from [101], 1.99 along b and 1.96 at 10° from [10−1], with a root mean square of 2.01. On their own k-mesh, these sums have 0.54 states per eV and atom at the Fermi level.", "The resistivity times λ is 42.9 × 10⁻¹⁶ Ω m² at 14° from [101], 46.0 at 14° from [10−1] and 47.9 along b, with a harmonic mean of 45.5."]}, "run_times": {"this_property": ["r²SCAN single point with band energies, 3 runs (12 atoms, 90 k-points): from 20 s (bands at 50 k-points) to 42 s (bands at 320 k-points) on 16 vCPUs (AMD EPYC), summing to 90 s.", "BoltzTraP2, band interpolation and Boltzmann transport, 2 runs (12 atoms): 2 s (7 bands, 50 irreducible k-points) and 2 s (6 bands, 114 irreducible k-points) on 4 vCPUs (Intel Xeon).", "Together these used 24 vCPU-minutes."]}}